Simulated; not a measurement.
{"formula": "CaCo2GeP", "space_group": "I4mm", "property": "magnetic ground state among collinear orders", "method": {"name": "r²SCAN", "program": "dft", "known_error": "On metals of V to Ni other than oxides and halides in our tests, it told rightly whether a magnet has a net moment or is an antiferromagnet in 82 of 96, made strong magnets' net moments 14% too large on average, and gave moments to 13 of 22 that have no magnetic order. Its competing phases and elements may have used any of our builds. Put on one zero, their energies agreed within 0.13 meV per atom in nine of ten, but about one magnetic run in fifty ended in another state."}, "notes": ["The moments are spins alone, and a site's is that within a sphere whose radius is about 0.4 of its atom's shortest bond.", "Plain r²SCAN's moments in the antiferromagnetic metals that we tested were about right where the measured ones are large, but 1 to 2 μB too high where those are about 2 μB or less. Plain r²SCAN also gives moments, small or large, to many metals that have no magnetic order."], "caution": "Some of these results are doubtful; see the notes after them.", "values": {"magnetic_order": "antiferromagnetic", "kind_of_order_is_decided_in_this_method": false, "net_moment_μB_per_formula_unit": 0.0, "site_moments_μB": {"Co": [0.64, -0.64]}, "list_of_orders": [{"order": "spins opposed in none of the Co–Co pairs at 2.76 Å and all at 4.94 Å", "energy_meV_per_magnetic_atom": -2.1}, {"order": "spins opposed in none of the Co–Co pairs at 2.76 Å and half at 4.94 Å", "energy_meV_per_magnetic_atom": -1.5}, {"order": "parallel spins", "energy_meV_per_magnetic_atom": 0}, {"order": "the ground state's order (spins opposed in half of the Co–Co pairs at 2.76 Å and all at 4.94 Å)", "energy_meV_per_magnetic_atom": 8.9}]}, "structure": {"cell": {"a": 3.881, "c": 9.962}, "sites": [["Ca", "2a", 0, 0, 0], ["Co", "4b", 0, 0.5, 0.2387], ["Ge", "2a", 0, 0, 0.3671], ["P", "2a", 0, 0, 0.6337]], "relaxed_in": "r²SCAN", "starting_structure": "a calculated one from the Open Quantum Materials Database"}, "ground_state": {"method": "r²SCAN", "program": "dft", "energy_above_hull_meV_per_atom": 0}, "notes_on_the_results": {"notes": ["By their coarse meshes of k-points, the list's energies can be several meV off.", "The magnetic order is undecided, since the lowest states are too close to rank with confidence. One of them has a net moment of 0.9 μB per formula unit, and the values are for another. Spins are opposed in half of the Co–Co pairs at 2.74 Å and in all at 3.88 Å.", "This is the lowest state found from 11 collinear starts. The list's distances and energies, per Co, are from rougher runs with fewer k-points, on the structure relaxed from parallel spins. With the two compared states relaxed and with the full k-points, this state lies 2.9 meV per Co below parallel spins. The order that is lowest in the list ends 2.1 meV per Co above this one. The list leaves out further states, from +9.5 up.", "In its magnetic order, a distortion strains the crystal by up to 1.2%, which is averaged out in the structure that is given."]}}